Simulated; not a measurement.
{"formula": "V4Ni2C", "space_group": "Fd-3m", "property": "orbital make-up of the electronic states", "method": {"name": "r²SCAN, with Löwdin's projections of the states", "program": "our DFT code", "known_error": "In our tests on 61 crystals, our DFT code and VASP agreed within 0.05 eV on a centre and 1 point on a share nine times in ten, but another choice of orbitals often changes a share by 10 to 60% of itself, and typically moves a centre by 0.1 eV, or by 0.3 for an early metal's d and 0.7 for a metal's p."}, "notes": ["Our DFT code projects the states on free atoms' orbitals, made orthogonal by Löwdin's method, and our own script averages over energy, so counts and shares are approximate.", "A shell's centre is the mean energy of the middle 80% of its filled states, over all its element's atoms, and its marks are the means around their 10% and 90% points. Its count includes its share of the bonds, so a formally empty shell has one too.", "Energies are from the Fermi level, and states are counted down to −12 eV, or −17 for V 3d and C 2p. A shell may have gaps between its marks, so its centre is a mean and needn't be a level. Weight in a distant band can pull a mark far out, and the centre too.", "Densities of states are of both spins, and are converged to about 5%, except beside narrow peaks and in dips. Those at the Fermi level are averaged over about 0.1 eV, so beside a steep edge they take in its tail.", "The rest of the states lies in shells that aren't named, such as most elements' outer s, or in no orbital, as between the atoms. Most metals' empty p shells aren't projected on, so their neighbours' counts and shares take in part of that weight.", "The remaining notes are on the crystal's structure and ground state.", "r²SCAN can give a metal moments that are too large, or that the real one lacks, and can choose the wrong order."], "caution": "The crystal's structure or ground state is in some doubt; see the notes after the results.", "values": {"filled_shells": {"V 3d": {"electrons_per_atom": 3.9, "centre_eV": -2.2, "lower_mark_eV": -4.8, "upper_mark_eV": -0.4}, "Ni 3d": {"electrons_per_atom": 8.7, "centre_eV": -2.67, "lower_mark_eV": -4.0, "upper_mark_eV": -1.1}, "C 2p": {"electrons_per_atom": 3.4, "centre_eV": -4.35, "lower_mark_eV": -5.8, "upper_mark_eV": -2.4}}, "states_at_the_fermi_level_per_eV_per_atom": 0.25, "mean_states_per_eV_per_atom_in_ranges_from_the_fermi_level": {"−1.5 to 0 eV": 0.89, "−0.3 to 0 eV": 0.58, "0 to 0.3 eV": 0.69, "0 to 1.5 eV": 0.92}, "shares_at_the_fermi_level_percent": {"V 3d": 74, "Ni 3d": 19, "C 2p": 1, "the rest": 6}, "states_at_the_fermi_level_per_eV_per_atom_of_its_element": {"V 3d": 0.32, "Ni 3d": 0.16, "C 2p": 0.02}}, "structure": {"origin_choice": 2, "cell": {"a": 10.866}, "sites": [["V", "16c", 0, 0, 0], ["V", "48f", 0.4413, 0.125, 0.125], ["Ni", "32e", 0.2077, 0.2077, 0.2077], ["C", "16d", 0.5, 0.5, 0.5]], "relaxed_in": "r²SCAN", "starting_structure": "a calculated one from the Alexandria database"}, "ground_state": {"method": "r²SCAN", "program": "our DFT code", "energy_above_hull_meV_per_atom": 0, "magnetic_order": "antiferromagnetic", "kind_of_order_is_decided_in_this_method": false}, "notes_on_the_results": {"notes": ["Within 1.5 eV of the Fermi level the density of states, per eV and atom and averaged over about 0.1 eV, is highest (1.49) at the upper end of that range. Within 1.5 eV of the Fermi level it is lowest (0.25) at the Fermi level.", "The remaining notes are on the crystal's structure and ground state.", "The magnetic order is undecided, since the lowest states are too close to rank with confidence.", "In its magnetic order, a distortion shifts atoms by up to 0.04 Å, which is averaged out in the structure that is given."]}, "run_times": {"this_property": ["Our DFT code, r²SCAN single point with density of states (28 atoms, 6×6×6 k-mesh, 11×11×11 k-mesh for the density of states, spin-polarised): 13 min on 16 vCPUs (Intel Xeon)."]}}